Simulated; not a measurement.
{"formula": "Fe2(SO4)3", "space_group": "R-3", "property": "magnetic ordering temperature, exchange couplings and magnons", "method": {"name": "r²SCAN+U (U = 2.5 eV on Fe) fit to collinear orders' energies, with a classical Monte Carlo", "program": "The DFT code and UppASD 6.0.2", "known_error": "On oxides and fluorides with a U it was mostly too low, and came within a quarter of the measured ordering temperature for 7 of 9 in our first test but only 1 of 11 in a second, where it gave 0.1 to 2 times the measured one, and it was far too high for a ferromagnetic iodide."}, "notes": ["These values belong to the calculated collinear order, which may well not be the real one, and another order would have others.", "The couplings are from the energies of collinear orders, with the relaxed crystal held. 12 runs were made, in cells of up to 68 atoms. The k-meshes have 16 to 25 points.", "The Curie–Weiss temperature is much rougher than an ordering temperature, and can have the wrong sign where couplings compete.", "A coupling's neighbours are the number of such pairs that an atom of its first site has, on average.", "With the same couplings, quantum spins S would have mean-field and Curie–Weiss temperatures (S + 1)/S times as large as these classical ones.", "With a U the couplings and magnons may still be too strong. Classical spins order too low, which can hide that in the temperature.", "An element's sites are numbered as they come in the structure.", "The remaining notes are on the crystal's structure and ground state.", "In our tests on oxides, the gap in r²SCAN with a U missed measured ones by 0.5 eV on average, and was about as often too wide as too narrow.", "r²SCAN+U can choose the wrong magnetic order, or give one to a crystal that really has none."], "caution": "Some of these results are doubtful; see the notes after them.", "structure": {"cell": {"a": 8.248, "c": 22.404}, "sites": [["Fe", "6c", 0, 0, 0.1443], ["Fe", "6c", 0, 0, 0.3498], ["S", "18f", 0.0027, 0.2904, 0.7493], ["O", "18f", 0.0113, 0.8051, 0.1939], ["O", "18f", 0.0335, 0.2069, 0.0899], ["O", "18f", 0.083, 0.2258, 0.7023], ["O", "18f", 0.0829, 0.2294, 0.3995]], "relaxed_in": "r²SCAN+U (U = 2.5 eV on Fe)", "starting_structure": "a measured one from the Crystallography Open Database"}, "values": {"curie_temperature_K": null, "mean_field_temperature_K": 56, "curie_weiss_temperature_K": -85, "model_keeps_the_order": null, "magnon_bandwidth_meV": null, "mean_spins_with_what_they_induce_μB": {"Fe1": 5.0, "Fe2": 5.0}, "chief_couplings": [{"pair": "Fe1–Fe2", "distance_Å": 4.6, "neighbours": 1, "spins": "opposed", "J_meV": -1.91}, {"pair": "Fe1–Fe2", "distance_Å": 5.56, "neighbours": 3, "spins": "opposed", "J_meV": -0.73}, {"pair": "Fe1–Fe2", "distance_Å": 5.97, "neighbours": 3, "spins": "opposed", "J_meV": -1.96}, {"pair": "Fe1–Fe2", "distance_Å": 6.13, "neighbours": 3, "spins": "opposed", "J_meV": -2.73}, {"pair": "Fe2–Fe2", "distance_Å": 4.82, "neighbours": 3, "spins": "parallel", "J_meV": -0.66}, {"pair": "Fe1–Fe1", "distance_Å": 4.87, "neighbours": 3, "spins": "parallel", "J_meV": -1.94}]}, "measured": ["Measured on Fe2(SO4)3 (phase not stated): Curie-Weiss temperature -61 K.", "Measured on Fe2(SO4)3 (phase not stated): Curie-Weiss temperature -73 K (magnetic susceptibility)."], "ground_state": {"method": "r²SCAN+U", "program": "dft", "energy_above_hull_meV_per_atom": 0, "magnetic_order": "ferrimagnetic"}, "notes_on_the_results": {"notes": ["They are fitted to E = −Σ J e·e over pairs of unit vectors, so a positive J favours parallel spins. There are 7 couplings, out to 6.5 Å, which take in those of longer bonds. Of the couplings, 1 is too small to tell from none, and taken as none. The fit misses the energies by 0.03 meV per spin, where those energies span 18 meV per spin.", "All of one atom's couplings add up to: Fe1 +12.3, Fe2 +16.2 meV. In such a sum each counts as positive where it favours this order. In the model, parallel spins lie 18 meV per spin above this order, with the structure held.", "Cooled in UppASD, the model ends in a spiral or canted state, 0.01 meV per spin below this order. That gain is 0.1% of the cooled state's energy. In that state the Fe1–Fe1 pairs at 4.87 Å that are parallel in this order have a mean cosine of +0.62, and the Fe1–Fe2 pairs at 5.56 Å that are opposed in this order have a mean cosine of −0.71. The gain is under twice what the fit misses its own energies by, so it doesn't show which state is really lower.", "In a classical Monte Carlo (UppASD) the cooled state orders at 40 K, against 56 K in mean field. Since that state isn't the collinear order that was calculated, only the mean-field figure, which is nearly the same for both, is given as a value.", "The remaining notes are on the crystal's structure and ground state.", "Its opposed Fe moments are equal, as in an antiferromagnet, and it counts as ferrimagnetic only because no symmetry relates their sites."]}, "run_times": {"this_property": ["r²SCAN+U single point, 12 runs (spin-polarised): from 7 s (34 atoms, 25 k-points) to 14 s (68 atoms, 16 k-points) on 16 vCPUs, summing to 2.3 min.", "UppASD, classical Heisenberg Monte Carlo temperature scan with the model's ground state (4 spins and 26 couplings per cell, supercells of some thousands of spins): 31 s on 16 vCPUs (AMD EPYC).", "Together these used 45 vCPU-minutes."]}}